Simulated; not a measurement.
{"formula": "Cu2Al2Te3S", "space_group": "C2", "property": "point defect", "of": {"defect": "N on S's site"}, "method": {"name": "HSE06 supercell at one k-point, with the atoms held where r²SCAN+rVV10 left them after a search in PBEsol, and corrected for its size", "program": "VASP 6.6.1, with our DFT code for the band gap and the permittivities, and pydefect 0.10.1 for the correction", "known_error": "Only two deep acceptors' levels were checked, which were 0.06 and 0.13 eV deeper than measured."}, "notes": ["Charges from +1 to −1 were calculated, in a supercell of 48 atoms whose images lie 10.9 Å apart. There, at one mean-value k-point, away from Γ, VASP relaxed eight defect structures with PBEsol, and then, with r²SCAN+rVV10, the best at each charge that the defect held. A relaxation stops, often at its first step in the second functional, once it is predicted to gain under 4 meV more in the first or 8 meV in the second, and that gain is counted. One that runs out of steps may have up to 50 meV left. The size correction (after Kumagai and Oba) uses a static permittivity of 9.6 to 10.1 by axis.", "Only the nearest neighbours are listed, so longer bonds may be left out.", "A shallow level's depth isn't the hybrid's own, since the model takes its mass and permittivity from the study in r²SCAN.", "The remaining notes are on the crystal's structure and ground state.", "r²SCAN+rVV10 puts Cu's and Ag's filled d levels too high, so such a compound's gap is typically 0.6 to 1.1 eV too narrow, and can close."], "structure": {"cell": {"a": 12.879, "b": 5.823, "c": 5.836, "beta": 116.21}, "sites": [["Cu", "4c", 0.1137, 0, 0.8369], ["Al", "4c", 0.1178, 0.4522, 0.387], ["Te", "2a", 0, 0.7277, 0], ["Te", "4c", 0.2496, 0.7212, 0.7611], ["S", "2b", 0, 0.229, 0.5]], "relaxed_in": "r²SCAN+rVV10", "starting_structure": "a calculated one from the Open Quantum Materials Database"}, "values": {"host_band_gap_eV": 2.06, "stable_charges": [0, -1], "transition_levels": [{"charges": "0/-1", "above_valence_band_eV": 0.06, "below_conduction_band_eV": 2.0, "kind": "shallow acceptor"}]}, "ground_state": {"method": "r²SCAN+rVV10", "program": "our DFT code", "energy_above_hull_meV_per_atom": 33, "magnetic_order": "none"}, "notes_on_the_results": {"notes": ["VASP then ran HSE06 on three of the defect's structures and on the perfect cell, with the atoms held. Those are the states that were stable in r²SCAN or might become so, and the hybrid hasn't tested any other charge. The valence-band top is the perfect cell's highest level, moved by r²SCAN's step from its k-point to the true top, and the gap of 2.1 eV is HSE06's by our DFT code. These values leave out spin–orbit coupling, which narrows the ground state's gap by 0.07 eV.", "As the Fermi level rises through the gap, the defect's charge goes from 0 to −1. (0/−1) is shallow: no deeper state of its hole was found, and a hydrogen-like model with a calculated band mass of 0.42 free-electron masses binds it by roughly 0.059 eV. No positive state was found to be stable in the gap.", "Counting from the valence-band top, the study from r²SCAN+rVV10's energies, in the same gap, has (0/−1) shallow, about 0.059 eV from the valence-band top by a hydrogen-like model.", "At a charge of −1, it has 2 Al at 1.83 Å and 2 Cu at 1.99 Å, where S had 2 Cu at 2.29 Å and 2 Al at 2.30 Å.", "In HSE06 some of the charge is in a band at a charge of +1, so that state is left out."]}, "run_times": {"this_property": ["Our DFT code, r²SCAN single point, 2 runs (8 atoms): 8 s (48 k-points) and 55 s (200 k-points) on 4 vCPUs.", "Our DFT code, r²SCAN single point with band energies, 3 runs (8 atoms): from 7 s (48 k-points, bands at 20 k-points) to 31 s (48 k-points, bands at 106 k-points) on 4 vCPUs, summing to 51 s.", "Our DFT code, HSE06 single point with band energies (8 atoms, 75 k-points, bands at 3 k-points): 91 s on 16 vCPUs (AMD EPYC).", "Our DFT code, r²SCAN DFPT Γ-point phonons, permittivity and Born charges with their ground state (8 atoms, 128 k-points, further k-points of its own for the field's response): 1.9 min on 16 vCPUs (AMD EPYC).", "pydefect, finite-size charge corrections, 10 runs: 2 s each on 4 vCPUs (AMD EPYC), summing to 20 s.", "Its runs, timed or not, include those on the perfect crystal, and the semilocal search for the defect's structures."]}}